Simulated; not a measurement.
{"series": "on α-cristobalite SiO₂(101) with 4.9 single silanols per nm²: first HfL₄ binds at O–H and loses L as HL; and in this step the radical H takes a hydrogen from the grafted group's L", "what_changes": "the ligand L", "about": "These values are gathered from the members' own records, and the series may have further members that aren't given here. A pair of members is compared in the methods that have both. The methods disagree on it if two put it in opposite orders, each by more than any stated margin, and it's otherwise too close to tell if one is within that margin. Signs are counted likewise. A percentage is null where the mean size is within the margin. Agreement between methods doesn't show that they're right.", "quantities": [{"quantity": "the largest rise on the whole way from the reactants to the products, any desorption included, in eV", "methods_and_checks": ["Plane-wave PAW DFT on slabs in the DFT code, with no zero-point terms. A learned potential proposed the structures, r²SCAN+rVV10 converged them, and any other method is a single point on those. This sort of step hasn't been checked against measurements. Where 17 of our saddles' energies from the gas were set against experiments, mostly for small molecules on silicon and metals, r²SCAN+rVV10 was off by 0.38 eV on average (70% of their mean size), and too low in 16. On the same structures the error was 0.30 eV (55%) in rev-vdW-DF2, 0.28 eV (51%) in RPBE. RPBE has no dispersion term, so can put a state that dispersion binds, as it does a large adsorbed molecule, far too high. The methods' agreement is therefore also counted without it."], "members": [{"member": "NEtMe", "note": "No saddle was found. Its radical was aimed by rule, with no wider search.", "r²SCAN+rVV10": 0.05, "HSE06-D3(BJ)": 0.07, "rev-vdW-DF2": 0.05, "RPBE": 0.0, "ωB97M-V": 0.17}, {"member": "NEt₂", "note": "No saddle was found. Its radical was aimed by rule, with no wider search.", "r²SCAN+rVV10": 0.05, "HSE06-D3(BJ)": 0.06, "rev-vdW-DF2": 0.04, "RPBE": 0.0, "ωB97M-V": 0.06}], "agreement": {"margin": 0.03, "all methods but RPBE": {"on_each_member's_sign": {"agree": 2, "disagree": 0}, "on_each_pair's_order": {"agree": 0, "disagree": 0, "too_close_to_tell": 1}}, "all methods": {"on_each_member's_sign": {"agree": 0, "disagree": 0, "too_close_to_tell": 2}, "on_each_pair's_order": {"agree": 0, "disagree": 0, "too_close_to_tell": 1}}, "HSE06-D3(BJ) against r²SCAN+rVV10": {"on_each_member's_sign": {"agree": 2, "disagree": 0}, "on_each_pair's_order": {"agree": 0, "disagree": 0, "too_close_to_tell": 1}, "mean_difference": 0.015, "mean_absolute_difference_as_percent_of_the_mean_size": 30.0, "mean_absolute_difference_in_changes_between_members_as_percent_of_their_mean_size": null}, "rev-vdW-DF2 against r²SCAN+rVV10": {"on_each_member's_sign": {"agree": 2, "disagree": 0}, "on_each_pair's_order": {"agree": 0, "disagree": 0, "too_close_to_tell": 1}, "mean_difference": -0.005, "mean_absolute_difference_as_percent_of_the_mean_size": 10.0, "mean_absolute_difference_in_changes_between_members_as_percent_of_their_mean_size": null}, "ωB97M-V against r²SCAN+rVV10": {"on_each_member's_sign": {"agree": 2, "disagree": 0}, "on_each_pair's_order": {"agree": 0, "disagree": 0, "too_close_to_tell": 1}, "mean_difference": 0.065, "mean_absolute_difference_as_percent_of_the_mean_size": 130.0, "mean_absolute_difference_in_changes_between_members_as_percent_of_their_mean_size": null}, "RPBE against r²SCAN+rVV10": {"on_each_member's_sign": {"agree": 0, "disagree": 0, "too_close_to_tell": 2}, "on_each_pair's_order": {"agree": 0, "disagree": 0, "too_close_to_tell": 1}, "mean_difference": -0.05, "mean_absolute_difference_as_percent_of_the_mean_size": 100.0, "mean_absolute_difference_in_changes_between_members_as_percent_of_their_mean_size": null}}}, {"quantity": "the reaction energy, in eV", "methods_and_checks": ["Plane-wave PAW DFT on slabs in the DFT code, with no zero-point terms. A learned potential proposed the structures, r²SCAN+rVV10 converged them, and any other method is a single point on those. This sort of step hasn't been checked against measurements. Where 17 of our saddles' energies from the gas were set against experiments, mostly for small molecules on silicon and metals, r²SCAN+rVV10 was off by 0.38 eV on average (70% of their mean size), and too low in 16. On the same structures the error was 0.30 eV (55%) in rev-vdW-DF2, 0.28 eV (51%) in RPBE. RPBE has no dispersion term, so can put a state that dispersion binds, as it does a large adsorbed molecule, far too high. The methods' agreement is therefore also counted without it."], "members": [{"member": "NEtMe", "note": "Its radical was aimed by rule, with no wider search.", "r²SCAN+rVV10": -0.75, "HSE06-D3(BJ)": -0.57, "rev-vdW-DF2": -0.87, "RPBE": -0.86, "ωB97M-V": -0.54}, {"member": "NEt₂", "note": "Its radical was aimed by rule, with no wider search.", "r²SCAN+rVV10": -0.79, "HSE06-D3(BJ)": -0.61, "rev-vdW-DF2": -0.89, "RPBE": -0.83, "ωB97M-V": -0.61}], "agreement": {"margin": 0.03, "all methods but RPBE": {"on_each_member's_sign": {"agree": 2, "disagree": 0}, "on_each_pair's_order": {"agree": 0, "disagree": 0, "too_close_to_tell": 1}}, "all methods": {"on_each_member's_sign": {"agree": 2, "disagree": 0}, "on_each_pair's_order": {"agree": 0, "disagree": 0, "too_close_to_tell": 1}}, "HSE06-D3(BJ) against r²SCAN+rVV10": {"on_each_member's_sign": {"agree": 2, "disagree": 0}, "on_each_pair's_order": {"agree": 1, "disagree": 0}, "mean_difference": 0.18, "mean_absolute_difference_as_percent_of_the_mean_size": 23.4, "mean_absolute_difference_in_changes_between_members_as_percent_of_their_mean_size": 0.0}, "rev-vdW-DF2 against r²SCAN+rVV10": {"on_each_member's_sign": {"agree": 2, "disagree": 0}, "on_each_pair's_order": {"agree": 0, "disagree": 0, "too_close_to_tell": 1}, "mean_difference": -0.11, "mean_absolute_difference_as_percent_of_the_mean_size": 14.3, "mean_absolute_difference_in_changes_between_members_as_percent_of_their_mean_size": 50.0}, "ωB97M-V against r²SCAN+rVV10": {"on_each_member's_sign": {"agree": 2, "disagree": 0}, "on_each_pair's_order": {"agree": 1, "disagree": 0}, "mean_difference": 0.195, "mean_absolute_difference_as_percent_of_the_mean_size": 25.3, "mean_absolute_difference_in_changes_between_members_as_percent_of_their_mean_size": 75.0}, "RPBE against r²SCAN+rVV10": {"on_each_member's_sign": {"agree": 2, "disagree": 0}, "on_each_pair's_order": {"agree": 0, "disagree": 0, "too_close_to_tell": 1}, "mean_difference": -0.075, "mean_absolute_difference_as_percent_of_the_mean_size": 9.7, "mean_absolute_difference_in_changes_between_members_as_percent_of_their_mean_size": 175.0}}}]}